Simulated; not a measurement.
{"material": "amorphous Sb₂₆Te₅₃Se₂₁", "family": "selector and phase-change alloys", "design": {"base": "Te", "second": "Se", "second_percent": 21, "third": "Sb", "third_percent": 26, "fourth": null, "fourth_percent": 0}, "nominal_atomic_percent": {"Sb": 26.0, "Se": 21.0, "Te": 53.0}, "method": "One cell of this glass, which learned potentials quenched from the melt and DFT then relaxed. One cell's values scatter about the glass's. The melts were cooled under a load, which was chosen to bring six trial glasses near their measured densities. So fast a quench leaves more disorder than a real glass has, and the composition may really crystallise or unmix. The cells were relaxed in r²SCAN+rVV10 at one k-point, without spin, first by VASP and then more tightly by our DFT code, which moved this cell's atoms by up to 1.20 Å. The density, the neighbours, the spectrum and HSE06's levels are our DFT code's, of the cells as it left them. The moduli, the formation energy and any dielectric constant are VASP's, of the cells as VASP had left them. A cell counts as relaxed if no force is over 0.15 eV/Å. A learned potential proposes how the ions follow a strain or a field, and directions in which it slides are pinned. That can leave one cell's modulus a fifth too high. The moduli are Voigt's averages, an upper bound. Neighbours are counted within 0.4 Å of the sum of their covalent radii but not across four-membered rings, and their means are over the atoms. The mean bond length averages each kind of bond's median. The formation energy is from the elements' crystals and molecules, whose runs had their own cutoff and k-meshes, with no correction. The electrons' responses are plain r²SCAN's. The spectrum is our DFT code's, of independent electrons on a 2×2×2 mesh, with the empty bands raised by HSE06's shift. Tauc's line is fitted where α is 100,000 to 400,000 per cm. The index is at 1550 nm, from that spectrum alone. The index leaves out the defects' absorption, below the Tauc gap or under 0.25 eV in r²SCAN. From that cut up to the foot of the range of Tauc's fit, or to 0.2 eV above the cut if that is higher, ε₂ is capped by a curve of Tauc's form, (1 − cut/E)², which is scaled to meet the spectrum there, so that ε₂ falls to zero with no step. That shape is a choice. The cut, and the share of ε₂ that the cap keeps, are the whole glass's. A nearly gapless cell's index can be a fifth from the others'. In plain r²SCAN this cell's gap is 0.52 eV at Γ, but 0.16 eV on the spectrum's mesh, so a gap at Γ overstates its band gap.", "check_against_measurements": {"summary": "Against measurements on chalcogenide films and glasses, this method's mean error, and its root-mean-square error in a change, were: density 3% low and 4% (32 cases, and 1 with no value); Young's modulus 14% low and 20% (32 cases); index 7% high and 11% (18 cases); dielectric constant κ 4% high and 24% (8 cases, and 2 with no value); Tauc gap 22% low and 29% (27 cases). Over amorphous materials of all sorts, they were 1% high and 2% for 50 bond lengths, and 1% high and 13% for 53 coordination numbers. Between like materials the Tauc gap did no better than predicting no change. There were too few cases to judge dielectric constant κ. No formation energy or thermal conductivity was compared. The check didn't have the cap on the spectrum, or our DFT code's relaxation, spectra and levels, so the errors with those are untested.", "properties": {"density": {"bar": "met", "least_change_taken_as_resolved": "10%"}, "Young's modulus": {"bar": "missed, with an error in a change of 20%, against a bar of 13% and 44% for predicting no change", "least_change_taken_as_resolved": "22%"}, "refractive index": {"bar": "missed, with an error in a change of 11%, against a bar of 3.5% and 22% for predicting no change", "least_change_taken_as_resolved": "13%"}, "mean bond length": {"bar": "missed, with an error in a change of 2.7% among films, against a bar of 2% and 22% for predicting no change", "least_change_taken_as_resolved": "4%"}, "mean coordination number": {"bar": "missed, with an error in a change of 13% (15% among films), against a bar of 10% and 69% for predicting no change", "least_change_taken_as_resolved": "17%"}}, "failed": {"Tauc gap, between like materials": "an error in a change of 29%, against a bar of 9% and 24% for predicting no change"}}, "atoms_in_the_cell": {"Sb": 26, "Se": 21, "Te": 53}, "density_g_per_cm3": 5.623, "youngs_modulus_gpa": null, "mean_coordination": 2.52, "mean_bond_length_angstrom": 2.795, "formation_energy_ev_per_atom": -0.024, "refractive_index": 4.46, "tauc_gap_ev": 0.791, "bulk_modulus_gpa": null, "shear_modulus_gpa": null, "hse06_gap_between_levels_at_gamma_ev": 0.714, "failures": ["It gave no response to a field. As VASP had left it, its gap in r²SCAN is under 0.25 eV, which is too narrow for a finite field."], "structure_from_the_learned_potential": {"cubic_cell_side_angstrom": 14.847, "positions_angstrom": {"Sb": [[2.861, 12.183, 2.69], [1.836, 13.198, 12.783], [8.991, 14.514, 1.84], [13.037, 14.329, 2.974], [5.364, 10.917, 6.787], [9.527, 6.539, 1.632], [3.146, 8.808, 0.499], [7.694, 11.879, 9.353], [6.35, 4.931, 3.849], [0.174, 7.199, 13.805], [0.285, 6.912, 8.33], [13.836, 4.484, 11.285], [1.911, 2.461, 13.702], [7.209, 4.815, 13.099], [7.818, 11.54, 13.744], [1.631, 9.684, 5.649], [2.4, 0.709, 9.715], [11.797, 10.7, 6.648], [5.195, 0.68, 2.728], [7.011, 1.849, 9.674], [6.849, 9.298, 2.091], [2.755, 4.519, 2.567], [13.144, 13.033, 10.19], [3.619, 4.464, 10.332], [8.886, 14.762, 11.498], [1.674, 11.052, 9.513]], "Se": [[0.205, 12.915, 8.385], [1.798, 11.059, 0.5], [11.437, 11.261, 9.209], [8.092, 7.523, 3.634], [2.136, 8.672, 12.869], [1.273, 7.068, 1.341], [2.89, 11.749, 6.973], [6.468, 13.231, 7.374], [9.101, 10.457, 11.801], [3.511, 9.796, 3.576], [14.068, 7.083, 10.734], [7.903, 1.278, 13.571], [4.127, 1.986, 11.261], [8.935, 9.891, 0.664], [4.402, 2.995, 4.106], [1.496, 4.802, 12.5], [6.684, 13.367, 11.317], [14.792, 9.524, 7.997], [3.353, 13.106, 10.645], [4.405, 6.488, 3.128], [5.659, 10.199, 9.261]], "Te": [[11.344, 2.007, 11.226], [3.639, 7.753, 6.562], [12.731, 9.061, 14.391], [1.078, 0.039, 5.639], [0.014, 12.166, 4.175], [11.82, 9.203, 3.619], [10.737, 12.421, 2.89], [9.033, 9.96, 6.632], [10.857, 4.819, 10.271], [14.235, 7.48, 4.458], [4.049, 14.155, 4.888], [14.553, 2.881, 0.579], [7.071, 11.564, 3.738], [12.409, 7.293, 6.79], [13.343, 1.664, 8.547], [10.665, 12.789, 12.786], [4.159, 3.909, 7.427], [5.655, 12.648, 1.502], [7.961, 4.26, 1.119], [8.178, 7.45, 12.649], [3.035, 7.632, 9.237], [2.574, 0.221, 1.14], [7.847, 0.498, 4.223], [1.29, 3.561, 8.913], [9.947, 2.977, 13.49], [5.148, 10.48, 13.329], [12.229, 0.179, 13.893], [6.647, 5.13, 6.714], [14.548, 11.17, 11.782], [0.311, 0.605, 11.695], [7.014, 4.624, 10.049], [0.683, 1.486, 3.22], [13.952, 3.591, 5.148], [4.627, 5.919, 13.673], [8.637, 7.614, 8.148], [10.14, 12.971, 5.674], [14.042, 10.169, 2.286], [12.694, 4.86, 14.032], [4.413, 14.298, 13.926], [1.188, 5.387, 5.367], [13.044, 0.116, 6.296], [11.504, 5.318, 3.249], [10.183, 3.029, 4.142], [9.16, 1.823, 7.813], [5.577, 8.174, 11.869], [12.484, 4.243, 7.521], [11.307, 7.154, 13.004], [5.097, 1.24, 7.555], [13.764, 13.211, 0.449], [11.107, 1.648, 1.844], [10.019, 14.128, 8.571], [11.074, 7.601, 9.462], [4.296, 3.478, 0.316]]}}, "structure_relaxed_by_dft": {"cubic_cell_side_angstrom": 15.069, "positions_angstrom": {"Sb": [[2.931, 12.15, 2.544], [2.946, 12.808, 12.572], [9.229, 14.617, 1.959], [13.341, 14.6, 2.978], [5.49, 11.004, 7.172], [9.627, 6.267, 1.668], [3.18, 8.903, 0.376], [7.831, 11.979, 9.635], [6.405, 4.807, 3.901], [0.338, 7.214, 13.749], [0.368, 6.607, 8.511], [13.226, 4.885, 11.307], [1.511, 2.433, 14.355], [6.894, 4.438, 13.269], [8.067, 11.494, 14.179], [1.664, 9.803, 5.536], [2.254, 0.641, 10.114], [12.211, 11.339, 6.824], [5.281, 0.68, 2.738], [6.409, 1.816, 10.433], [6.942, 9.289, 2.18], [2.783, 4.658, 2.703], [13.596, 13.138, 10.746], [2.975, 4.678, 11.017], [9.211, 14.737, 12.058], [1.643, 11.195, 9.107]], "Se": [[0.126, 13.311, 8.672], [1.805, 11.161, 0.357], [11.71, 11.605, 9.373], [8.185, 7.372, 3.62], [2.334, 8.633, 12.875], [1.429, 7.046, 1.103], [3.038, 11.973, 6.956], [6.728, 13.283, 7.629], [9.621, 10.669, 12.261], [3.505, 9.774, 3.369], [14.23, 7.273, 10.878], [8.055, 1.043, 14.066], [3.687, 2.246, 11.748], [9.115, 9.836, 0.877], [4.431, 2.939, 4.117], [0.971, 4.714, 12.837], [7.015, 13.417, 11.703], [15.045, 9.693, 7.797], [3.892, 13.736, 10.266], [4.595, 6.484, 3.078], [5.442, 10.578, 9.723]], "Te": [[10.62, 2.461, 10.967], [3.685, 7.962, 6.536], [13.333, 9.953, 13.993], [1.51, 14.895, 5.442], [15.041, 12.365, 4.148], [11.688, 8.978, 3.413], [10.981, 12.782, 3.351], [9.449, 10.599, 6.556], [10.689, 5.472, 10.098], [0.109, 7.614, 4.17], [4.268, 14.335, 4.959], [14.732, 3.483, 1.078], [7.081, 11.584, 3.808], [12.725, 7.869, 5.819], [12.724, 1.825, 8.437], [10.963, 12.864, 13.309], [4.184, 4.116, 7.635], [5.734, 12.616, 1.503], [8.161, 3.885, 1.282], [8.208, 6.907, 13.528], [2.95, 7.742, 9.174], [2.497, 0.245, 1.162], [7.825, 0.406, 4.219], [1.04, 3.84, 9.096], [9.647, 3.11, 13.831], [5.662, 10.078, 13.423], [12.306, 0.415, 14.182], [6.627, 5.152, 6.739], [14.921, 10.848, 11.862], [0.775, 14.678, 12.404], [6.784, 4.579, 10.407], [0.645, 1.613, 3.166], [14.318, 3.648, 5.371], [4.395, 5.848, 13.869], [9.872, 7.885, 6.97], [10.747, 13.814, 6.055], [14.015, 10.119, 2.489], [12.334, 5.627, 13.963], [4.506, 14.522, 14.183], [1.329, 5.507, 5.629], [13.447, 0.661, 6.051], [11.643, 5.168, 3.311], [10.432, 2.948, 4.336], [8.97, 1.7, 8.85], [6.761, 8.322, 11.625], [12.564, 4.515, 7.499], [11.301, 8.182, 13.259], [4.983, 1.498, 7.968], [14.033, 13.747, 0.398], [11.229, 1.608, 1.92], [10.243, 14.048, 9.117], [11.622, 8.014, 9.166], [4.043, 3.556, 0.282]]}}, "structure_as_vasp_had_left_it": {"cubic_cell_side_angstrom": 15.049, "positions_angstrom": {"Sb": [[2.927, 12.188, 2.562], [2.865, 12.92, 12.583], [9.101, 14.547, 1.994], [13.251, 14.662, 2.982], [5.566, 11.018, 6.996], [9.408, 6.276, 1.619], [3.253, 8.926, 0.488], [7.935, 11.889, 9.56], [6.495, 4.87, 4.145], [0.444, 7.132, 13.833], [0.316, 6.671, 8.524], [13.386, 4.809, 11.41], [1.755, 2.327, 14.287], [7.201, 4.698, 13.272], [8.12, 11.401, 14.081], [1.641, 9.846, 5.566], [2.323, 0.68, 10.032], [12.161, 11.344, 6.883], [5.247, 0.713, 2.815], [6.655, 1.56, 10.038], [6.862, 9.286, 2.232], [2.924, 4.532, 2.716], [13.517, 13.086, 10.685], [3.069, 4.63, 10.922], [8.886, 14.85, 11.904], [1.661, 11.074, 9.219]], "Se": [[0.151, 13.17, 8.683], [1.771, 11.1, 0.434], [11.663, 11.55, 9.393], [8.152, 7.43, 3.707], [2.394, 8.645, 12.949], [1.575, 6.944, 1.159], [3.043, 11.9, 7.087], [6.711, 13.282, 7.664], [9.511, 10.445, 12.146], [3.559, 9.836, 3.452], [14.29, 7.265, 10.937], [7.942, 1.229, 13.974], [3.831, 2.215, 11.617], [8.985, 9.571, 0.764], [4.515, 2.946, 4.294], [1.115, 4.702, 12.875], [6.926, 13.158, 11.751], [15.019, 9.618, 7.848], [3.907, 13.699, 10.282], [4.661, 6.435, 3.151], [5.957, 10.072, 9.356]], "Te": [[10.754, 2.398, 11.273], [3.639, 7.95, 6.443], [13.298, 9.996, 14.091], [1.527, 14.903, 5.475], [14.991, 12.535, 4.204], [11.575, 8.976, 3.427], [10.926, 12.768, 3.297], [9.412, 10.539, 6.608], [10.827, 5.353, 10.165], [0.083, 7.677, 4.126], [4.227, 14.217, 4.988], [14.751, 3.303, 0.905], [7.174, 11.673, 3.704], [12.694, 7.878, 5.794], [12.864, 1.931, 8.476], [10.832, 13.026, 13.13], [4.107, 4.234, 7.792], [5.678, 12.707, 1.451], [7.785, 4.024, 1.279], [8.263, 7.179, 12.367], [2.972, 7.699, 9.108], [2.455, 0.219, 1.229], [7.771, 0.375, 4.299], [1.0, 3.834, 9.138], [9.834, 3.122, 13.765], [5.415, 10.401, 13.56], [12.285, 0.319, 14.051], [6.538, 5.407, 6.99], [14.858, 10.864, 11.921], [0.711, 14.81, 12.324], [7.107, 4.272, 10.408], [0.642, 1.655, 3.099], [14.229, 3.749, 5.244], [4.601, 5.871, 13.889], [9.866, 7.82, 7.05], [10.635, 13.803, 6.106], [13.904, 10.185, 2.55], [12.393, 5.599, 14.023], [4.513, 14.575, 14.17], [1.29, 5.516, 5.585], [13.344, 0.394, 6.323], [11.509, 5.209, 3.218], [10.393, 2.949, 4.285], [8.889, 1.65, 8.208], [5.661, 8.081, 12.056], [12.552, 4.56, 7.395], [11.34, 8.179, 13.348], [4.833, 1.563, 7.813], [14.02, 13.755, 0.435], [11.027, 1.641, 1.856], [10.173, 14.297, 9.0], [11.626, 7.924, 9.253], [4.248, 3.427, 0.369]]}}, "notes_on_the_results": {"why_null": "Values of youngs_modulus_gpa, bulk_modulus_gpa and shear_modulus_gpa that aren't known to be sound are left out."}, "run_times": ["melt and quench on a learned NEP in LAMMPS, and an anneal on PET-MAD-S 1.6, 6 runs (100 atoms): 1,095 to 1,361 s each on 4 vCPUs (AMD EPYC).", "r²SCAN+rVV10 relaxation in our DFT code, 5 runs (100 atoms): 224 to 495 s each on 8 vCPUs (AMD EPYC, Intel Xeon).", "r²SCAN optical spectrum and HSE06 levels in our DFT code, 5 runs (100 atoms): 142 to 341 s each on 16 vCPUs (AMD EPYC, Intel Xeon)."]}